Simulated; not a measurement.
{"material": "amorphous Si₀.₇Sn₀.₃O₂ on GaN", "family": "amorphous insulators on GaN and silicon carbide", "design": {"channel": "GaN", "host": "Si", "guest": "Sn", "share": 0.3, "nitrogen": 0}, "what": "one periodic stack of amorphous Si₀.₇Sn₀.₃O₂ and GaN(0001), with two interfaces", "formula": "Ga120Sn12H18N120O89Si28", "method": "Quenched from the melt with the learned potential PET-MAD, and partly relaxed in r²SCAN with the channel's inner planes held. The barriers use this stack's line-up, HSE06 edges for the channel, and dielectric-dependent PBE0 edges for the vibrating glass. The channel is two mirrored halves, whose backs are capped with hydrogen and face each other across a gap.", "check_against_measurements": {"summary": "Barriers for holes were compared with 18 photoemission values from three groups, mostly of simple oxides on GaN. A change of insulator within one group's values was 0.63 eV off, against 1.03 eV for predicting no change, but among the metal oxides alone it was hardly better than predicting no change. Barriers for electrons failed the same check (1.6 eV off, no better than no change), and oxynitrides, the interface's own dipole and the other properties are unchecked.", "properties": {"barrier for holes": {"bar": "missed, with an error in a change of 0.63 eV, where 0.5 was allowed and predicting no change gives 1.03", "least_change_taken_as_resolved": "0.65 eV"}}, "failed": {"barrier for electrons": "an error in a change of 1.63 eV, against a bar of 0.50 and 1.60 for predicting no change"}}, "known_limit": "Against 12 measured cases on GaN and SiC, ten of this method's conduction edges were within about 0.8 eV, as often high as low. MgO's was about 3 eV too low, and that of an oxide of Al and Ti 1.5 eV too high. So a change in the barrier for electrons between insulators was no better than predicting none.", "caveats": ["By our own rule, a cell is partly crystallised if its cations' strongest Bragg peak is over half a perfect crystal's. Glassy ones have 0.15 to 0.4 of it, and some lie between.", "The hybrid's gaps of these glasses can miss those of real films by about 2 eV either way. Silica's is 9.9 eV against a measured 8.9 (Afanas'ev and Stesmans, 2000), and MgO's barriers on GaN are 2.3 eV for holes and 0.1 for electrons, against a measured 1.2 and 2.8 (Supardan and colleagues, 2019)."], "against_photoemission": "This very pair wasn't compared. In the check's SiO₂ on GaN, the barrier for holes is within 0.1 eV of the median of 2 series of measurements (whose values span 1.2 eV). This design may miss by another amount.", "quench_ps": 13.8, "partly_crystallised": false, "strongest_bragg_peak_of_the_cations": 0.22, "barriers_ev": {"electrons": 1.55, "holes": 2.144}, "r2scan_gap_at_one_k_point_ev": 1.119, "largest_force_left_ev_angstrom": 0.078, "structure_from_learned_potential": {"lattice_angstrom": [[9.567, 5.524, 0.0], [-9.567, 5.524, 0.0], [0.0, 0.0, 47.581]], "sites_fractional": [["Ga", 0.0111, 0.498, 0.5924], ["Ga", 0.1669, 0.8263, 0.5842], ["Ga", 0.0087, 0.0002, 0.5889], ["Ga", 0.1721, 0.3327, 0.5914], ["Ga", 0.3414, 0.6711, 0.589], ["Ga", 0.3453, 0.1606, 0.588], ["Ga", 0.5013, 0.4982, 0.5875], ["Ga", 0.6732, 0.8344, 0.5883], ["Ga", 0.498, 0.0137, 0.5887], ["Ga", 0.6738, 0.3415, 0.589], ["Ga", 0.8425, 0.6702, 0.5858], ["Ga", 0.8288, 0.1612, 0.5924], ["N", 0.1715, 0.6587, 0.5751], ["N", 0.3301, 0.9923, 0.5726], ["N", 0.1783, 0.1699, 0.5776], ["N", 0.3347, 0.4993, 0.5761], ["N", 0.5082, 0.8453, 0.5771], ["N", 0.5036, 0.3344, 0.5748], ["N", 0.67, 0.6652, 0.5753], ["N", 0.8401, 0.0017, 0.5771], ["N", 0.6709, 0.1718, 0.5764], ["N", 0.8462, 0.5028, 0.5768], ["N", 0.0028, 0.835, 0.5728], ["N", 0.0004, 0.3251, 0.5782], ["Ga", 0.1666, 0.6639, 0.5346], ["Ga", 0.3333, 0.9995, 0.5331], ["Ga", 0.1685, 0.1677, 0.5357], ["Ga", 0.3326, 0.4993, 0.5351], ["Ga", 0.5007, 0.8354, 0.5354], ["Ga", 0.5005, 0.3334, 0.5344], ["Ga", 0.6668, 0.6664, 0.5344], ["Ga", 0.8346, 0.0011, 0.5356], ["Ga", 0.6677, 0.1673, 0.5353], ["Ga", 0.8357, 0.4998, 0.5353], ["Ga", 0.0001, 0.8342, 0.5333], ["Ga", 0.9997, 0.3319, 0.5364], ["N", 0.0, 0.5, 0.5216], ["N", 0.1667, 0.8333, 0.5216], ["N", 0.0, 0.0, 0.5216], ["N", 0.1667, 0.3333, 0.5216], ["N", 0.3333, 0.6667, 0.5216], ["N", 0.3333, 0.1667, 0.5216], ["N", 0.5, 0.5, 0.5216], ["N", 0.6667, 0.8333, 0.5216], ["N", 0.5, 0.0, 0.5216], ["N", 0.6667, 0.3333, 0.5216], ["N", 0.8333, 0.6667, 0.5216], ["N", 0.8333, 0.1667, 0.5216], ["Ga", 0.0, 0.5, 0.4805], ["Ga", 0.1667, 0.8333, 0.4805], ["Ga", 0.0, 0.0, 0.4805], ["Ga", 0.1667, 0.3333, 0.4805], ["Ga", 0.3333, 0.6667, 0.4805], ["Ga", 0.3333, 0.1667, 0.4805], ["Ga", 0.5, 0.5, 0.4805], ["Ga", 0.6667, 0.8333, 0.4805], ["Ga", 0.5, 0.0, 0.4805], ["Ga", 0.6667, 0.3333, 0.4805], ["Ga", 0.8333, 0.6667, 0.4805], ["Ga", 0.8333, 0.1667, 0.4805], ["N", 0.1667, 0.6667, 0.4671], ["N", 0.3333, 1.0, 0.4671], ["N", 0.1667, 0.1667, 0.4671], ["N", 0.3333, 0.5, 0.4671], ["N", 0.5, 0.8333, 0.4671], ["N", 0.5, 0.3333, 0.4671], ["N", 0.6667, 0.6667, 0.4671], ["N", 0.8333, 1.0, 0.4671], ["N", 0.6667, 0.1667, 0.4671], ["N", 0.8333, 0.5, 0.4671], ["N", 0.0, 0.8333, 0.4671], ["N", 1.0, 0.3333, 0.4671], ["Ga", 0.1667, 0.6667, 0.4259], ["Ga", 0.3333, 1.0, 0.4259], ["Ga", 0.1667, 0.1667, 0.4259], ["Ga", 0.3333, 0.5, 0.4259], ["Ga", 0.5, 0.8333, 0.4259], ["Ga", 0.5, 0.3333, 0.4259], ["Ga", 0.6667, 0.6667, 0.4259], ["Ga", 0.8333, 1.0, 0.4259], ["Ga", 0.6667, 0.1667, 0.4259], ["Ga", 0.8333, 0.5, 0.4259], ["Ga", 0.0, 0.8333, 0.4259], ["Ga", 1.0, 0.3333, 0.4259], ["N", 0.0, 0.5, 0.4125], ["N", 0.1667, 0.8333, 0.4125], ["N", 0.0, 0.0, 0.4125], ["N", 0.1667, 0.3333, 0.4125], ["N", 0.3333, 0.6667, 0.4125], ["N", 0.3333, 0.1667, 0.4125], ["N", 0.5, 0.5, 0.4125], ["N", 0.6667, 0.8333, 0.4125], ["N", 0.5, 0.0, 0.4125], ["N", 0.6667, 0.3333, 0.4125], ["N", 0.8333, 0.6667, 0.4125], ["N", 0.8333, 0.1667, 0.4125], ["Ga", 0.0, 0.5, 0.3713], ["Ga", 0.1667, 0.8333, 0.3713], ["Ga", 0.0, 0.0, 0.3713], ["Ga", 0.1667, 0.3333, 0.3713], ["Ga", 0.3333, 0.6667, 0.3713], ["Ga", 0.3333, 0.1667, 0.3713], ["Ga", 0.5, 0.5, 0.3713], ["Ga", 0.6667, 0.8333, 0.3713], ["Ga", 0.5, 0.0, 0.3713], ["Ga", 0.6667, 0.3333, 0.3713], ["Ga", 0.8333, 0.6667, 0.3713], ["Ga", 0.8333, 0.1667, 0.3713], ["N", 0.1667, 0.6667, 0.3579], ["N", 0.3333, 1.0, 0.3579], ["N", 0.1667, 0.1667, 0.3579], ["N", 0.3333, 0.5, 0.3579], ["N", 0.5, 0.8333, 0.3579], ["N", 0.5, 0.3333, 0.3579], ["N", 0.6667, 0.6667, 0.3579], ["N", 0.8333, 1.0, 0.3579], ["N", 0.6667, 0.1667, 0.3579], ["N", 0.8333, 0.5, 0.3579], ["N", 0.0, 0.8333, 0.3579], ["N", 1.0, 0.3333, 0.3579], ["H", 0.3333, 1.0, 0.3365], ["H", 0.1667, 0.1667, 0.3365], ["H", 0.3333, 0.5, 0.3365], ["H", 0.5, 0.8333, 0.3365], ["H", 0.6667, 0.6667, 0.3365], ["H", 0.6667, 0.1667, 0.3365], ["H", 0.8333, 0.5, 0.3365], ["H", 0.0, 0.8333, 0.3365], ["H", 1.0, 0.3333, 0.3365], ["Ga", 0.0079, 0.5031, 0.9977], ["Ga", 0.1614, 0.8313, 0.0006], ["Ga", 0.9953, 0.9973, 0.0014], ["Ga", 0.1633, 0.3301, 0.0007], ["Ga", 0.3334, 0.6778, 0.0004], ["Ga", 0.326, 0.1657, 0.0009], ["Ga", 0.4943, 0.5015, 0.999], ["Ga", 0.6674, 0.8362, 0.9993], ["Ga", 0.4934, 0.0011, 0.0008], ["Ga", 0.6661, 0.3337, 0.9999], ["Ga", 0.8277, 0.6623, 0.9991], ["Ga", 0.8299, 0.1672, 0.9991], ["N", 0.1646, 0.6693, 0.0149], ["N", 0.3289, 0.0013, 0.0143], ["N", 0.1636, 0.1638, 0.0156], ["N", 0.3312, 0.5048, 0.012], ["N", 0.5032, 0.84, 0.0137], ["N", 0.4951, 0.3345, 0.0122], ["N", 0.6609, 0.6648, 0.013], ["N", 0.8308, 0.0022, 0.0138], ["N", 0.6616, 0.1667, 0.0135], ["N", 0.8364, 0.4983, 0.0125], ["N", 0.992, 0.8276, 0.0134], ["N", 0.9982, 0.333, 0.0129], ["Ga", 0.1658, 0.6665, 0.0548], ["Ga", 0.3327, 0.0, 0.0548], ["Ga", 0.1664, 0.1661, 0.0554], ["Ga", 0.3334, 0.5008, 0.0539], ["Ga", 0.5009, 0.8344, 0.0544], ["Ga", 0.4994, 0.3336, 0.0541], ["Ga", 0.6662, 0.6666, 0.054], ["Ga", 0.833, 0.0006, 0.0544], ["Ga", 0.6664, 0.1667, 0.0543], ["Ga", 0.835, 0.5001, 0.0536], ["Ga", 0.9988, 0.8322, 0.0543], ["Ga", 0.9996, 0.3336, 0.0539], ["N", 0.0, 0.5, 0.068], ["N", 0.1667, 0.8333, 0.068], ["N", 0.0, 0.0, 0.068], ["N", 0.1667, 0.3333, 0.068], ["N", 0.3333, 0.6667, 0.068], ["N", 0.3333, 0.1667, 0.068], ["N", 0.5, 0.5, 0.068], ["N", 0.6667, 0.8333, 0.068], ["N", 0.5, 0.0, 0.068], ["N", 0.6667, 0.3333, 0.068], ["N", 0.8333, 0.6667, 0.068], ["N", 0.8333, 0.1667, 0.068], ["Ga", 0.0, 0.5, 0.1092], ["Ga", 0.1667, 0.8333, 0.1092], ["Ga", 0.0, 0.0, 0.1092], ["Ga", 0.1667, 0.3333, 0.1092], ["Ga", 0.3333, 0.6667, 0.1092], ["Ga", 0.3333, 0.1667, 0.1092], ["Ga", 0.5, 0.5, 0.1092], ["Ga", 0.6667, 0.8333, 0.1092], ["Ga", 0.5, 0.0, 0.1092], ["Ga", 0.6667, 0.3333, 0.1092], ["Ga", 0.8333, 0.6667, 0.1092], ["Ga", 0.8333, 0.1667, 0.1092], ["N", 0.1667, 0.6667, 0.1226], ["N", 0.3333, 1.0, 0.1226], ["N", 0.1667, 0.1667, 0.1226], ["N", 0.3333, 0.5, 0.1226], ["N", 0.5, 0.8333, 0.1226], ["N", 0.5, 0.3333, 0.1226], ["N", 0.6667, 0.6667, 0.1226], ["N", 0.8333, 1.0, 0.1226], ["N", 0.6667, 0.1667, 0.1226], ["N", 0.8333, 0.5, 0.1226], ["N", 0.0, 0.8333, 0.1226], ["N", 1.0, 0.3333, 0.1226], ["Ga", 0.1667, 0.6667, 0.1638], ["Ga", 0.3333, 1.0, 0.1638], ["Ga", 0.1667, 0.1667, 0.1638], ["Ga", 0.3333, 0.5, 0.1638], ["Ga", 0.5, 0.8333, 0.1638], ["Ga", 0.5, 0.3333, 0.1638], ["Ga", 0.6667, 0.6667, 0.1638], ["Ga", 0.8333, 1.0, 0.1638], ["Ga", 0.6667, 0.1667, 0.1638], ["Ga", 0.8333, 0.5, 0.1638], ["Ga", 0.0, 0.8333, 0.1638], ["Ga", 1.0, 0.3333, 0.1638], ["N", 0.0, 0.5, 0.1772], ["N", 0.1667, 0.8333, 0.1772], ["N", 0.0, 0.0, 0.1772], ["N", 0.1667, 0.3333, 0.1772], ["N", 0.3333, 0.6667, 0.1772], ["N", 0.3333, 0.1667, 0.1772], ["N", 0.5, 0.5, 0.1772], ["N", 0.6667, 0.8333, 0.1772], ["N", 0.5, 0.0, 0.1772], ["N", 0.6667, 0.3333, 0.1772], ["N", 0.8333, 0.6667, 0.1772], ["N", 0.8333, 0.1667, 0.1772], ["Ga", 0.0, 0.5, 0.2183], ["Ga", 0.1667, 0.8333, 0.2183], ["Ga", 0.0, 0.0, 0.2183], ["Ga", 0.1667, 0.3333, 0.2183], ["Ga", 0.3333, 0.6667, 0.2183], ["Ga", 0.3333, 0.1667, 0.2183], ["Ga", 0.5, 0.5, 0.2183], ["Ga", 0.6667, 0.8333, 0.2183], ["Ga", 0.5, 0.0, 0.2183], ["Ga", 0.6667, 0.3333, 0.2183], ["Ga", 0.8333, 0.6667, 0.2183], ["Ga", 0.8333, 0.1667, 0.2183], ["N", 0.1667, 0.6667, 0.2318], ["N", 0.3333, 1.0, 0.2318], ["N", 0.1667, 0.1667, 0.2318], ["N", 0.3333, 0.5, 0.2318], ["N", 0.5, 0.8333, 0.2318], ["N", 0.5, 0.3333, 0.2318], ["N", 0.6667, 0.6667, 0.2318], ["N", 0.8333, 1.0, 0.2318], ["N", 0.6667, 0.1667, 0.2318], ["N", 0.8333, 0.5, 0.2318], ["N", 0.0, 0.8333, 0.2318], ["N", 1.0, 0.3333, 0.2318], ["H", 0.3333, 1.0, 0.2532], ["H", 0.1667, 0.1667, 0.2532], ["H", 0.3333, 0.5, 0.2532], ["H", 0.5, 0.8333, 0.2532], ["H", 0.6667, 0.6667, 0.2532], ["H", 0.6667, 0.1667, 0.2532], ["H", 0.8333, 0.5, 0.2532], ["H", 0.0, 0.8333, 0.2532], ["H", 1.0, 0.3333, 0.2532], ["O", 0.6161, 0.9544, 0.9195], ["O", 0.7399, 0.0556, 0.6857], ["O", 0.5075, 0.4901, 0.9551], ["O", 0.4301, 0.3407, 0.8522], ["O", 0.4318, 0.2765, 0.6587], ["Si", 0.5622, 0.0227, 0.8458], ["O", 0.7111, 0.4078, 0.8642], ["O", 0.2796, 0.634, 0.7234], ["O", 0.4955, 0.9246, 0.816], ["Si", 0.5153, 0.7591, 0.6448], ["O", 0.9358, 0.5543, 0.7112], ["O", 0.3181, 0.9863, 0.9155], ["O", 0.0388, 0.474, 0.6299], ["Si", 0.5658, 0.1941, 0.7471], ["O", 0.3906, 0.7948, 0.7659], ["O", 0.183, 0.8306, 0.7149], ["Si", 0.74, 0.4088, 0.8976], ["O", 0.2872, 0.5217, 0.9391], ["O", 0.3039, 0.3499, 0.8061], ["O", 0.6498, 0.5462, 0.7893], ["O", 0.1629, 0.47, 0.8029], ["O", 0.2839, 0.9226, 0.7917], ["O", 0.0927, 0.3788, 0.9007], ["Si", 0.1415, 0.1466, 0.9507], ["O", 0.0707, 0.5281, 0.9614], ["Si", 0.3326, 0.3812, 0.871], ["O", 0.139, 0.0421, 0.7007], ["Si", 0.3096, 0.9929, 0.9486], ["O", 0.012, 0.0108, 0.9637], ["O", 0.3012, 0.3452, 0.6996], ["O", 0.6485, 0.9421, 0.8543], ["O", 0.1689, 0.284, 0.7442], ["O", 0.0546, 0.4365, 0.7441], ["Si", 0.8174, 0.9842, 0.7692], ["O", 0.661, 0.4768, 0.9147], ["O", 0.5325, 0.0692, 0.7693], ["O", 0.6666, 0.373, 0.6265], ["O", 0.5277, 0.8813, 0.7178], ["O", 0.6452, 0.342, 0.9613], ["Si", 0.4281, 0.5333, 0.9285], ["O", 0.5343, 0.658, 0.6687], ["O", 0.6825, 0.8404, 0.9619], ["O", 0.1153, 0.1547, 0.918], ["O", 0.3187, 0.5, 0.8521], ["O", 0.1888, 0.682, 0.8597], ["Sn", 0.0716, 0.3192, 0.776], ["O", 0.2563, 0.5201, 0.6696], ["Si", 0.1009, 0.969, 0.8382], ["Si", 0.3685, 0.2612, 0.8226], ["Si", 0.1088, 0.4175, 0.6517], ["O", 0.4338, 0.2008, 0.7348], ["O", 0.1477, 0.0117, 0.7615], ["Si", 0.65, 0.3996, 0.792], ["O", 0.0386, 0.9805, 0.6258], ["O", 0.7937, 0.8603, 0.9102], ["Sn", 0.0598, 0.5163, 0.8819], ["O", 0.9036, 0.1262, 0.885], ["Si", 0.8291, 0.6135, 0.7074], ["O", 0.1885, 0.2934, 0.9651], ["Si", 0.307, 0.4924, 0.818], ["Si", 0.1286, 0.884, 0.7816], ["Si", 0.2169, 0.6197, 0.9448], ["Si", 0.0336, 0.8387, 0.6357], ["Sn", 0.1013, 0.6486, 0.736], ["O", 0.8566, 0.8649, 0.7605], ["O", 0.9322, 0.1276, 0.785], ["Si", 0.4367, 0.746, 0.7377], ["O", 0.4715, 0.0418, 0.9616], ["Sn", 0.2574, 0.8502, 0.8841], ["O", 0.3783, 0.6749, 0.6261], ["Si", 0.6617, 0.8401, 0.9288], ["Sn", 0.8244, 0.9307, 0.8717], ["Sn", 0.243, 0.1573, 0.7325], ["Sn", 0.1699, 0.4155, 0.7107], ["Si", 0.7799, 0.3497, 0.8417], ["O", 0.6708, 0.3405, 0.7621], ["O", 0.517, 0.6615, 0.7431], ["O", 0.6725, 0.1805, 0.8379], ["O", 0.6633, 0.7937, 0.6271], ["O", 0.7773, 0.1222, 0.6296], ["O", 0.9179, 0.7835, 0.7113], ["O", 0.7182, 0.7539, 0.8479], ["O", 0.5098, 0.5024, 0.6268], ["O", 0.1782, 0.2469, 0.8695], ["O", 0.1961, 0.6765, 0.9141], ["O", 0.8677, 0.7085, 0.6253], ["Si", 0.4269, 0.9291, 0.7856], ["O", 0.0536, 0.8278, 0.6679], ["O", 0.0449, 0.8684, 0.8102], ["O", 0.339, 0.7387, 0.9645], ["O", 0.3951, 0.4297, 0.9019], ["O", 0.2894, 0.1307, 0.9585], ["O", 0.1819, 0.8602, 0.9628], ["O", 0.9038, 0.5047, 0.9037], ["O", 0.6778, 0.8876, 0.7876], ["O", 0.6728, 0.2439, 0.9056], ["O", 0.4472, 0.1244, 0.6173], ["O", 0.1313, 0.905, 0.8657], ["Sn", 0.5995, 0.7917, 0.8241], ["O", 0.0215, 0.3315, 0.6796], ["Si", 0.6602, 0.4861, 0.9484], ["O", 0.2459, 0.1044, 0.8261], ["Si", 0.6746, 0.0711, 0.6565], ["O", 0.7559, 0.5649, 0.6765], ["O", 0.5353, 0.6878, 0.9184], ["O", 0.7039, 0.5617, 0.7295], ["O", 0.0532, 0.727, 0.7677], ["O", 0.7798, 0.0369, 0.7401], ["Si", 0.6717, 0.0337, 0.7169], ["Si", 0.0632, 0.2238, 0.8939], ["Si", 0.079, 0.8757, 0.7004], ["O", 0.4389, 0.6341, 0.8064], ["O", 0.7855, 0.6227, 0.962], ["O", 0.7763, 0.4158, 0.8113], ["O", 0.6023, 0.1658, 0.6617], ["O", 0.4973, 0.2778, 0.8036], ["O", 0.6427, 0.1619, 0.7215], ["O", 0.185, 0.3416, 0.6319], ["Si", 0.5387, 0.241, 0.6428], ["O", 0.9368, 0.3926, 0.8498], ["O", 0.5396, 0.9129, 0.6506], ["Sn", 0.3674, 0.416, 0.6604], ["O", 0.8134, 0.1871, 0.9617], ["Sn", 0.6899, 0.6766, 0.7585], ["Sn", 0.689, 0.6367, 0.6476], ["Sn", 0.655, 0.1294, 0.9374], ["O", 0.1403, 0.8006, 0.6212], ["O", 0.435, 0.9899, 0.8653], ["O", 0.9787, 0.0034, 0.8444]]}, "structure_after_r2scan": {"lattice_angstrom": [[9.567, 5.524, 0.0], [-9.567, 5.524, 0.0], [0.0, 0.0, 47.581]], "sites_fractional": [["Ga", 0.0095, 0.498, 0.593], ["Ga", 0.1669, 0.8275, 0.5868], ["Ga", 0.0052, 0.9979, 0.5897], ["Ga", 0.1695, 0.3324, 0.5922], ["Ga", 0.3414, 0.6671, 0.5899], ["Ga", 0.3423, 0.1672, 0.5902], ["Ga", 0.4992, 0.4977, 0.5862], ["Ga", 0.6752, 0.8311, 0.5887], ["Ga", 0.5024, 0.0002, 0.5836], ["Ga", 0.6715, 0.3409, 0.5888], ["Ga", 0.8405, 0.6693, 0.5868], ["Ga", 0.8281, 0.1594, 0.5931], ["N", 0.1727, 0.6612, 0.5763], ["N", 0.3345, 0.9974, 0.5754], ["N", 0.174, 0.1685, 0.5781], ["N", 0.331, 0.4964, 0.5757], ["N", 0.5079, 0.836, 0.5757], ["N", 0.5034, 0.3326, 0.5745], ["N", 0.67, 0.6628, 0.5745], ["N", 0.8385, 0.0014, 0.5769], ["N", 0.6689, 0.1704, 0.5768], ["N", 0.8445, 0.5014, 0.577], ["N", 0.0031, 0.8338, 0.5735], ["N", 0.9983, 0.3251, 0.5786], ["Ga", 0.1668, 0.6646, 0.5354], ["Ga", 0.3322, 0.0, 0.5342], ["Ga", 0.1678, 0.1677, 0.5361], ["Ga", 0.3317, 0.4988, 0.535], ["Ga", 0.5007, 0.8322, 0.5344], ["Ga", 0.5002, 0.3329, 0.5344], ["Ga", 0.6673, 0.6662, 0.5342], ["Ga", 0.8346, 0.001, 0.5357], ["Ga", 0.669, 0.1688, 0.5349], ["Ga", 0.836, 0.5005, 0.5355], ["Ga", 1.0, 0.8339, 0.5338], ["Ga", 0.9999, 0.332, 0.5367], ["N", 0.0, 0.5, 0.5216], ["N", 0.1667, 0.8333, 0.5216], ["N", 0.0, 0.0, 0.5216], ["N", 0.1667, 0.3333, 0.5216], ["N", 0.3333, 0.6667, 0.5216], ["N", 0.3333, 0.1667, 0.5216], ["N", 0.5, 0.5, 0.5216], ["N", 0.6667, 0.8333, 0.5216], ["N", 0.5, 0.0, 0.5216], ["N", 0.6667, 0.3333, 0.5216], ["N", 0.8333, 0.6667, 0.5216], ["N", 0.8333, 0.1667, 0.5216], ["Ga", 0.0, 0.5, 0.4805], ["Ga", 0.1667, 0.8333, 0.4805], ["Ga", 0.0, 0.0, 0.4805], ["Ga", 0.1667, 0.3333, 0.4805], ["Ga", 0.3333, 0.6667, 0.4805], ["Ga", 0.3333, 0.1667, 0.4805], ["Ga", 0.5, 0.5, 0.4805], ["Ga", 0.6667, 0.8333, 0.4805], ["Ga", 0.5, 0.0, 0.4805], ["Ga", 0.6667, 0.3333, 0.4805], ["Ga", 0.8333, 0.6667, 0.4805], ["Ga", 0.8333, 0.1667, 0.4805], ["N", 0.1667, 0.6667, 0.4671], ["N", 0.3333, 1.0, 0.4671], ["N", 0.1667, 0.1667, 0.4671], ["N", 0.3333, 0.5, 0.4671], ["N", 0.5, 0.8333, 0.4671], ["N", 0.5, 0.3333, 0.4671], ["N", 0.6667, 0.6667, 0.4671], ["N", 0.8333, 1.0, 0.4671], ["N", 0.6667, 0.1667, 0.4671], ["N", 0.8333, 0.5, 0.4671], ["N", 0.0, 0.8333, 0.4671], ["N", 1.0, 0.3333, 0.4671], ["Ga", 0.1667, 0.6667, 0.4259], ["Ga", 0.3333, 1.0, 0.4259], ["Ga", 0.1667, 0.1667, 0.4259], ["Ga", 0.3333, 0.5, 0.4259], ["Ga", 0.5, 0.8333, 0.4259], ["Ga", 0.5, 0.3333, 0.4259], ["Ga", 0.6667, 0.6667, 0.4259], ["Ga", 0.8333, 1.0, 0.4259], ["Ga", 0.6667, 0.1667, 0.4259], ["Ga", 0.8333, 0.5, 0.4259], ["Ga", 0.0, 0.8333, 0.4259], ["Ga", 1.0, 0.3333, 0.4259], ["N", 0.0, 0.5, 0.4125], ["N", 0.1667, 0.8333, 0.4125], ["N", 0.0, 0.0, 0.4125], ["N", 0.1667, 0.3333, 0.4125], ["N", 0.3333, 0.6667, 0.4125], ["N", 0.3333, 0.1667, 0.4125], ["N", 0.5, 0.5, 0.4125], ["N", 0.6667, 0.8333, 0.4125], ["N", 0.5, 0.0, 0.4125], ["N", 0.6667, 0.3333, 0.4125], ["N", 0.8333, 0.6667, 0.4125], ["N", 0.8333, 0.1667, 0.4125], ["Ga", 0.0, 0.5, 0.3713], ["Ga", 0.1667, 0.8333, 0.3713], ["Ga", 0.0, 0.0, 0.3713], ["Ga", 0.1667, 0.3333, 0.3713], ["Ga", 0.3333, 0.6667, 0.3713], ["Ga", 0.3333, 0.1667, 0.3713], ["Ga", 0.5, 0.5, 0.3713], ["Ga", 0.6667, 0.8333, 0.3713], ["Ga", 0.5, 0.0, 0.3713], ["Ga", 0.6667, 0.3333, 0.3713], ["Ga", 0.8333, 0.6667, 0.3713], ["Ga", 0.8333, 0.1667, 0.3713], ["N", 0.1667, 0.6667, 0.3579], ["N", 0.3333, 1.0, 0.3579], ["N", 0.1667, 0.1667, 0.3579], ["N", 0.3333, 0.5, 0.3579], ["N", 0.5, 0.8333, 0.3579], ["N", 0.5, 0.3333, 0.3579], ["N", 0.6667, 0.6667, 0.3579], ["N", 0.8333, 1.0, 0.3579], ["N", 0.6667, 0.1667, 0.3579], ["N", 0.8333, 0.5, 0.3579], ["N", 0.0, 0.8333, 0.3579], ["N", 1.0, 0.3333, 0.3579], ["H", 0.3333, 1.0, 0.3365], ["H", 0.1667, 0.1667, 0.3365], ["H", 0.3333, 0.5, 0.3365], ["H", 0.5, 0.8333, 0.3365], ["H", 0.6667, 0.6667, 0.3365], ["H", 0.6667, 0.1667, 0.3365], ["H", 0.8333, 0.5, 0.3365], ["H", 0.0, 0.8333, 0.3365], ["H", 1.0, 0.3333, 0.3365], ["Ga", 0.0064, 0.5043, 0.9981], ["Ga", 0.1608, 0.8323, 0.0009], ["Ga", 0.9943, 0.9984, 0.0014], ["Ga", 0.1625, 0.3311, 0.0012], ["Ga", 0.3321, 0.6788, 0.0006], ["Ga", 0.3254, 0.1668, 0.0011], ["Ga", 0.4931, 0.5029, 0.9996], ["Ga", 0.666, 0.8368, 1.0], ["Ga", 0.4927, 0.0021, 0.001], ["Ga", 0.6646, 0.3351, 0.0002], ["Ga", 0.8264, 0.663, 0.9994], ["Ga", 0.8283, 0.168, 0.9993], ["N", 0.1637, 0.6703, 0.0151], ["N", 0.3283, 0.0026, 0.0143], ["N", 0.163, 0.1645, 0.0157], ["N", 0.33, 0.506, 0.0123], ["N", 0.5018, 0.8409, 0.0138], ["N", 0.4939, 0.3358, 0.0126], ["N", 0.6601, 0.666, 0.0134], ["N", 0.8302, 0.0032, 0.0138], ["N", 0.6604, 0.1679, 0.0136], ["N", 0.8352, 0.4993, 0.0126], ["N", 0.9914, 0.8288, 0.0133], ["N", 0.997, 0.3337, 0.013], ["Ga", 0.1657, 0.6667, 0.0549], ["Ga", 0.3327, 0.0002, 0.0549], ["Ga", 0.1663, 0.1661, 0.0554], ["Ga", 0.3332, 0.5011, 0.054], ["Ga", 0.5007, 0.8345, 0.0545], ["Ga", 0.4991, 0.3337, 0.0542], ["Ga", 0.666, 0.6667, 0.0542], ["Ga", 0.8329, 0.0008, 0.0544], ["Ga", 0.6661, 0.1668, 0.0544], ["Ga", 0.8349, 0.5003, 0.0537], ["Ga", 0.9987, 0.8323, 0.0543], ["Ga", 0.9993, 0.3336, 0.0539], ["N", 0.0, 0.5, 0.068], ["N", 0.1667, 0.8333, 0.068], ["N", 0.0, 0.0, 0.068], ["N", 0.1667, 0.3333, 0.068], ["N", 0.3333, 0.6667, 0.068], ["N", 0.3333, 0.1667, 0.068], ["N", 0.5, 0.5, 0.068], ["N", 0.6667, 0.8333, 0.068], ["N", 0.5, 0.0, 0.068], ["N", 0.6667, 0.3333, 0.068], ["N", 0.8333, 0.6667, 0.068], ["N", 0.8333, 0.1667, 0.068], ["Ga", 0.0, 0.5, 0.1092], ["Ga", 0.1667, 0.8333, 0.1092], ["Ga", 0.0, 0.0, 0.1092], ["Ga", 0.1667, 0.3333, 0.1092], ["Ga", 0.3333, 0.6667, 0.1092], ["Ga", 0.3333, 0.1667, 0.1092], ["Ga", 0.5, 0.5, 0.1092], ["Ga", 0.6667, 0.8333, 0.1092], ["Ga", 0.5, 0.0, 0.1092], ["Ga", 0.6667, 0.3333, 0.1092], ["Ga", 0.8333, 0.6667, 0.1092], ["Ga", 0.8333, 0.1667, 0.1092], ["N", 0.1667, 0.6667, 0.1226], ["N", 0.3333, 1.0, 0.1226], ["N", 0.1667, 0.1667, 0.1226], ["N", 0.3333, 0.5, 0.1226], ["N", 0.5, 0.8333, 0.1226], ["N", 0.5, 0.3333, 0.1226], ["N", 0.6667, 0.6667, 0.1226], ["N", 0.8333, 1.0, 0.1226], ["N", 0.6667, 0.1667, 0.1226], ["N", 0.8333, 0.5, 0.1226], ["N", 0.0, 0.8333, 0.1226], ["N", 1.0, 0.3333, 0.1226], ["Ga", 0.1667, 0.6667, 0.1638], ["Ga", 0.3333, 1.0, 0.1638], ["Ga", 0.1667, 0.1667, 0.1638], ["Ga", 0.3333, 0.5, 0.1638], ["Ga", 0.5, 0.8333, 0.1638], ["Ga", 0.5, 0.3333, 0.1638], ["Ga", 0.6667, 0.6667, 0.1638], ["Ga", 0.8333, 1.0, 0.1638], ["Ga", 0.6667, 0.1667, 0.1638], ["Ga", 0.8333, 0.5, 0.1638], ["Ga", 0.0, 0.8333, 0.1638], ["Ga", 1.0, 0.3333, 0.1638], ["N", 0.0, 0.5, 0.1772], ["N", 0.1667, 0.8333, 0.1772], ["N", 0.0, 0.0, 0.1772], ["N", 0.1667, 0.3333, 0.1772], ["N", 0.3333, 0.6667, 0.1772], ["N", 0.3333, 0.1667, 0.1772], ["N", 0.5, 0.5, 0.1772], ["N", 0.6667, 0.8333, 0.1772], ["N", 0.5, 0.0, 0.1772], ["N", 0.6667, 0.3333, 0.1772], ["N", 0.8333, 0.6667, 0.1772], ["N", 0.8333, 0.1667, 0.1772], ["Ga", 0.0, 0.5, 0.2183], ["Ga", 0.1667, 0.8333, 0.2183], ["Ga", 0.0, 0.0, 0.2183], ["Ga", 0.1667, 0.3333, 0.2183], ["Ga", 0.3333, 0.6667, 0.2183], ["Ga", 0.3333, 0.1667, 0.2183], ["Ga", 0.5, 0.5, 0.2183], ["Ga", 0.6667, 0.8333, 0.2183], ["Ga", 0.5, 0.0, 0.2183], ["Ga", 0.6667, 0.3333, 0.2183], ["Ga", 0.8333, 0.6667, 0.2183], ["Ga", 0.8333, 0.1667, 0.2183], ["N", 0.1667, 0.6667, 0.2318], ["N", 0.3333, 1.0, 0.2318], ["N", 0.1667, 0.1667, 0.2318], ["N", 0.3333, 0.5, 0.2318], ["N", 0.5, 0.8333, 0.2318], ["N", 0.5, 0.3333, 0.2318], ["N", 0.6667, 0.6667, 0.2318], ["N", 0.8333, 1.0, 0.2318], ["N", 0.6667, 0.1667, 0.2318], ["N", 0.8333, 0.5, 0.2318], ["N", 0.0, 0.8333, 0.2318], ["N", 1.0, 0.3333, 0.2318], ["H", 0.3333, 1.0, 0.2532], ["H", 0.1667, 0.1667, 0.2532], ["H", 0.3333, 0.5, 0.2532], ["H", 0.5, 0.8333, 0.2532], ["H", 0.6667, 0.6667, 0.2532], ["H", 0.6667, 0.1667, 0.2532], ["H", 0.8333, 0.5, 0.2532], ["H", 0.0, 0.8333, 0.2532], ["H", 1.0, 0.3333, 0.2532], ["O", 0.6133, 0.9558, 0.9193], ["O", 0.7407, 0.0727, 0.6864], ["O", 0.5012, 0.4917, 0.9558], ["O", 0.4181, 0.3543, 0.8512], ["O", 0.509, 0.3588, 0.6671], ["Si", 0.5603, 0.0237, 0.8463], ["O", 0.6981, 0.4095, 0.8651], ["O", 0.2846, 0.6387, 0.7243], ["O", 0.5019, 0.9299, 0.816], ["Si", 0.5339, 0.754, 0.644], ["O", 0.9302, 0.5375, 0.7188], ["O", 0.3157, 0.9877, 0.9157], ["O", 0.0328, 0.4766, 0.6307], ["Si", 0.5596, 0.2003, 0.7479], ["O", 0.3905, 0.8025, 0.766], ["O", 0.1776, 0.8225, 0.7158], ["Si", 0.7306, 0.4105, 0.8982], ["O", 0.2816, 0.5238, 0.9399], ["O", 0.2791, 0.3576, 0.8071], ["O", 0.6563, 0.5645, 0.7877], ["O", 0.1571, 0.4895, 0.8039], ["O", 0.2785, 0.9113, 0.7972], ["O", 0.0823, 0.3825, 0.9021], ["Si", 0.1396, 0.1495, 0.9507], ["O", 0.0658, 0.5328, 0.9618], ["Si", 0.3214, 0.3895, 0.8716], ["O", 0.1258, 0.0324, 0.7045], ["Si", 0.3074, 0.9949, 0.9488], ["O", 0.0092, 0.0147, 0.9638], ["O", 0.2897, 0.3431, 0.6973], ["O", 0.6534, 0.9503, 0.8544], ["O", 0.1855, 0.29, 0.7459], ["O", 0.0683, 0.4376, 0.7464], ["Si", 0.8243, 0.9942, 0.7692], ["O", 0.651, 0.4772, 0.9154], ["O", 0.5157, 0.0758, 0.7706], ["O", 0.666, 0.374, 0.6272], ["O", 0.5309, 0.8914, 0.7185], ["O", 0.64, 0.3437, 0.9619], ["Si", 0.4219, 0.5349, 0.9292], ["O", 0.5433, 0.6409, 0.6671], ["O", 0.6742, 0.842, 0.9625], ["O", 0.1147, 0.1611, 0.9182], ["O", 0.3051, 0.5108, 0.8541], ["O", 0.1695, 0.6839, 0.86], ["Sn", 0.0947, 0.327, 0.779], ["O", 0.2534, 0.533, 0.6701], ["Si", 0.0942, 0.9759, 0.8394], ["Si", 0.3538, 0.2713, 0.8222], ["Si", 0.1063, 0.4251, 0.6528], ["O", 0.4306, 0.2071, 0.7338], ["O", 0.1541, 0.0069, 0.7651], ["Si", 0.6418, 0.4115, 0.792], ["O", 0.0144, 0.9666, 0.6267], ["O", 0.7897, 0.8588, 0.9114], ["Sn", 0.048, 0.5177, 0.8826], ["O", 0.8952, 0.1271, 0.8877], ["Si", 0.8302, 0.5975, 0.7094], ["O", 0.1858, 0.2952, 0.9655], ["Si", 0.2977, 0.5111, 0.8201], ["Si", 0.1273, 0.8774, 0.7854], ["Si", 0.2119, 0.6229, 0.9451], ["Si", 0.0158, 0.8289, 0.6374], ["Sn", 0.107, 0.6477, 0.7393], ["O", 0.8595, 0.8735, 0.7592], ["O", 0.9471, 0.1346, 0.7844], ["Si", 0.44, 0.7551, 0.738], ["O", 0.4692, 0.0433, 0.9618], ["Sn", 0.2496, 0.8517, 0.8843], ["O", 0.3906, 0.6729, 0.6262], ["Si", 0.6567, 0.8408, 0.9293], ["Sn", 0.8192, 0.9338, 0.8734], ["Sn", 0.2359, 0.1461, 0.7356], ["Sn", 0.1701, 0.4177, 0.7116], ["Si", 0.7672, 0.3529, 0.8424], ["O", 0.6621, 0.3467, 0.7629], ["O", 0.5223, 0.6734, 0.744], ["O", 0.6605, 0.1841, 0.8385], ["O", 0.6724, 0.7921, 0.6257], ["O", 0.7711, 0.1215, 0.6298], ["O", 0.9147, 0.767, 0.7151], ["O", 0.7139, 0.7539, 0.8499], ["O", 0.4966, 0.4876, 0.6247], ["O", 0.1677, 0.2547, 0.8697], ["O", 0.1908, 0.6794, 0.9143], ["O", 0.8561, 0.6892, 0.6265], ["Si", 0.4236, 0.9319, 0.7871], ["O", 0.0389, 0.8277, 0.6698], ["O", 0.0379, 0.8669, 0.8127], ["O", 0.3347, 0.7405, 0.9649], ["O", 0.3863, 0.4317, 0.9024], ["O", 0.2864, 0.1319, 0.9587], ["O", 0.1805, 0.8629, 0.9632], ["O", 0.894, 0.5077, 0.9047], ["O", 0.6899, 0.9029, 0.7889], ["O", 0.6666, 0.2459, 0.9061], ["O", 0.3941, 0.165, 0.6265], ["O", 0.1321, 0.9211, 0.8673], ["Sn", 0.609, 0.7995, 0.8241], ["O", 0.0203, 0.3396, 0.6808], ["Si", 0.6532, 0.4868, 0.9489], ["O", 0.2351, 0.1132, 0.8258], ["Si", 0.6674, 0.0663, 0.6566], ["O", 0.7959, 0.5574, 0.6767], ["O", 0.5297, 0.6891, 0.919], ["O", 0.6876, 0.5526, 0.7263], ["O", 0.0544, 0.7229, 0.7707], ["O", 0.7816, 0.0487, 0.741], ["Si", 0.6736, 0.0447, 0.7177], ["Si", 0.0559, 0.2286, 0.895], ["Si", 0.0709, 0.867, 0.7025], ["O", 0.4375, 0.6435, 0.8087], ["O", 0.7786, 0.623, 0.9626], ["O", 0.7604, 0.4213, 0.8127], ["O", 0.5797, 0.1498, 0.6589], ["O", 0.482, 0.2976, 0.8021], ["O", 0.6409, 0.1695, 0.7232], ["O", 0.1832, 0.3494, 0.6328], ["Si", 0.5302, 0.2522, 0.6459], ["O", 0.9232, 0.3931, 0.8508], ["O", 0.5477, 0.9009, 0.6534], ["Sn", 0.3681, 0.4354, 0.6608], ["O", 0.8087, 0.1863, 0.9619], ["Sn", 0.6984, 0.6841, 0.7549], ["Sn", 0.6746, 0.5604, 0.6487], ["Sn", 0.6521, 0.1301, 0.9373], ["O", 0.1328, 0.8025, 0.6235], ["O", 0.4306, 0.9806, 0.8658], ["O", 0.9706, 0.0082, 0.8454]]}, "definitions": "The barrier for holes is the channel's valence edge less the insulator's, and that for electrons is the insulator's conduction edge less the channel's. By our own rule, the glass's valence edge passes over one filled level for every 20 anions, which in oxides usually puts it 0.2 to 0.7 eV under the highest, and with nitrogen can put it further. Its conduction edge passes over up to as many empty levels that are spread over fewer than ten atoms.", "run_times": ["r²SCAN and HSE06 on the channel's crystal (4 atoms): 11 s on 16 vCPUs (Intel Xeon).", "melt, quench and vibrations of the glass with PET-MAD, 6 runs (111 atoms): 986 to 2,793 s each on 4 vCPUs (AMD EPYC, Intel Xeon).", "r²SCAN relaxation of the glass in the DFT code, 6 runs (111 atoms): 178 to 680 s each on 16 vCPUs (AMD EPYC, Intel Xeon).", "levels of the glass in the DFT code, once with HSE06 and twice with dielectric-dependent PBE0, 6 runs (111 atoms): 250 to 629 s each on 16 vCPUs (AMD EPYC, Intel Xeon).", "melt and quench of the insulator on the channel with PET-MAD, 10 runs (297 atoms): 581 to 1,803 s each on 16 vCPUs (AMD EPYC, Intel Xeon).", "r²SCAN relaxation of the stack in the DFT code, 10 runs (387 atoms): 450 to 1,264 s each on 16 vCPUs (AMD EPYC, Intel Xeon)."]}